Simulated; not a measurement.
{"formula": "Ag4GaSn", "space_group": "Imma", "property": "orbital make-up of the electronic states", "method": {"name": "r²SCAN, with Löwdin's projections of the states", "program": "our DFT code", "known_error": "In our tests on 61 crystals, our DFT code and VASP agreed within 0.05 eV on a centre and 1 point on a share nine times in ten, but another choice of orbitals often changes a share by 10 to 60% of itself, and typically moves a centre by 0.1 eV, or by 0.3 for an early metal's d and 0.7 for a metal's p."}, "notes": ["Our DFT code projects the states on free atoms' orbitals, made orthogonal by Löwdin's method, and our own script averages over energy, so counts and shares are approximate.", "A shell's centre is the mean energy of the middle 80% of its filled states, over all its element's atoms, and its marks are the means around their 10% and 90% points. Its count includes its share of the bonds, so a formally empty shell has one too.", "Energies are from the Fermi level, and states are counted down to −12 eV, or −17 for Ga 4s, Ga 4p, Sn 5s and Sn 5p. A shell may have gaps between its marks, so its centre is a mean and needn't be a level. Weight in a distant band can pull a mark far out, and the centre too.", "Densities of states are of both spins, and are converged to about 5%, except beside narrow peaks and in dips. Those at the Fermi level are averaged over about 0.1 eV, so beside a steep edge they take in its tail.", "The rest of the states lies in shells that aren't named, such as most elements' outer s, or in no orbital, as between the atoms. Most metals' empty p shells aren't projected on, so their neighbours' counts and shares take in part of that weight.", "These states are calculated without spin–orbit coupling, which would split Sn 5p.", "The remaining notes are on the crystal's structure and ground state.", "r²SCAN puts grey tin, the reference for Sn, about 0.1 eV per atom too far below white tin, the metal (against the real difference in Mehl et al., arXiv:2010.07168). So a metal's formation energy can be about 0.1 eV too high for each Sn atom, as our fit to measured intermetallics also finds, with a wide scatter. That changes its energy above the hull only where elemental Sn is a competing phase."], "structure": {"cell": {"a": 4.717, "b": 17.423, "c": 5.474}, "sites": [["Ag", "8h", 0, 0.0801, 0.4171], ["Ag", "8h", 0, 0.1554, 0.9084], ["Ga", "4a", 0, 0, 0], ["Sn", "4e", 0, 0.25, 0.454]], "relaxed_in": "r²SCAN", "starting_structure": "a calculated one from the Alexandria database"}, "values": {"filled_shells": {"Ag 4d": {"electrons_per_atom": 9.8, "centre_eV": -5.15, "lower_mark_eV": -6.3, "upper_mark_eV": -4.0}, "Ga 4s": {"electrons_per_atom": 1.5, "centre_eV": -6.36, "lower_mark_eV": -8.7, "upper_mark_eV": -1.4}, "Ga 4p": {"electrons_per_atom": 2.5, "centre_eV": -3.26, "lower_mark_eV": -6.7, "upper_mark_eV": -0.5}, "Sn 5s": {"electrons_per_atom": 1.7, "centre_eV": -7.18, "lower_mark_eV": -9.8, "upper_mark_eV": -1.7}, "Sn 5p": {"electrons_per_atom": 2.9, "centre_eV": -3.36, "lower_mark_eV": -6.9, "upper_mark_eV": -0.6}}, "states_at_the_fermi_level_per_eV_per_atom": 0.29, "mean_states_per_eV_per_atom_in_ranges_from_the_fermi_level": {"−1.5 to 0 eV": 0.31, "−0.3 to 0 eV": 0.31, "0 to 0.3 eV": 0.28, "0 to 1.5 eV": 0.26}, "shares_at_the_fermi_level_percent": {"Ga 4p": 29, "Sn 5p": 28, "Ag 4d": 12, "Ga 4s": 5, "Sn 5s": 5, "the rest": 21}, "states_at_the_fermi_level_per_eV_per_atom_of_its_element": {"Ag 4d": 0.053, "Ga 4s": 0.084, "Ga 4p": 0.5, "Sn 5s": 0.08, "Sn 5p": 0.49}}, "ground_state": {"method": "r²SCAN", "program": "our DFT code", "energy_above_hull_meV_per_atom": 63, "magnetic_order": "none"}, "notes_on_the_results": {"notes": ["Within 1.5 eV of the Fermi level the density of states, per eV and atom and averaged over about 0.1 eV, is highest (0.34) at −1.20 eV. Within 1.5 eV of the Fermi level it is lowest (0.21) at +0.65 eV."]}, "run_times": {"this_property": ["Our DFT code, r²SCAN single point with density of states (12 atoms, 8×8×8 k-mesh, 15×15×15 k-mesh for the density of states): 48 s on 16 vCPUs (AMD EPYC)."]}}